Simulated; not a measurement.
{"series": "Core levels of the products of the adsorption of WCl5 on the close-packed faces of bare metals", "what_changes": "the metal", "about": "These values are gathered from the members' own records, and the series may have further members that aren't given here. A pair of members is compared in the methods that have both. The methods disagree on it if two put it in opposite orders, each by more than any stated margin, and it's otherwise too close to tell if one is within that margin. Signs are counted likewise. A percentage is null where the mean size is within the margin. Agreement between methods doesn't show that they're right.", "quantities": [{"quantity": "W 4f7/2 binding energy from the Fermi level, in eV", "methods_and_checks": ["Plane-wave PAW DFT in VASP 6.6.1, as the difference of total energies with and without a core hole, corrected on a surface for the hole's periodic images. Each functional takes the same structure, which r²SCAN+rVV10 in our DFT code relaxed, mostly from a learned potential's proposal. Each element's binding energies are tied to one measured line, so the functionals' agreement on their size shows little, and it's their changes between members that test them. The runs have a frozen core, and on our test molecules r²SCAN's 2p shifts of Al, Si, P and S were on average 6 to 7% larger than all-electron PySCF's, by up to 0.6 eV, and some metals' were off by as large a share or more. A small shift whose initial- and final-state parts nearly cancel can be off by a larger one. A member with unlike atoms of an element gives the sort that its note names. Unless the quantity names an element, that atom can be of another element from one member to the next, as the one that binds comes first. Outside metals each face has its own zero, its vacuum level, so a change of binding energy between faces includes that of their potentials, and spectra wouldn't show it as it stands. Members can differ in their site and coverage, and their own records have the known errors."], "members": [{"member": "bare Mo(110)", "note": "4f7/2 of W in ClW, bonded to Cl, and to 4 Mo of the surface; its sort is unchecked against measurements", "r²SCAN": 30.94, "RPBE": 30.95, "PBEsol": 30.97}, {"member": "bare Ru(0001)", "note": "4f7/2 of W in Cl3W, bonded to 3 Cl, and to 3 Ru of the surface; its sort is unchecked against measurements", "r²SCAN": 32.06, "RPBE": 32.0, "PBEsol": 32.0}, {"member": "bare Ta(110)", "note": "4f7/2 of W in ClW, bonded to Cl, and to 4 Ta of the surface; its sort is unchecked against measurements", "r²SCAN": 30.46, "RPBE": 30.53, "PBEsol": 30.57}, {"member": "bare W(110)", "note": "4f7/2 of W in Cl3W, bonded to 3 Cl, and to 3 W of the surface; its sort is unchecked against measurements", "r²SCAN": 31.43, "RPBE": 31.4, "PBEsol": 31.41}], "agreement": {"margin": 0.1, "all methods": {"on_each_member's_sign": {"agree": 4, "disagree": 0}, "on_each_pair's_order": {"agree": 6, "disagree": 0}}, "RPBE against r²SCAN": {"on_each_member's_sign": {"agree": 4, "disagree": 0}, "on_each_pair's_order": {"agree": 6, "disagree": 0}, "mean_difference": -0.0025, "mean_absolute_difference_as_percent_of_the_mean_size": 0.1, "mean_absolute_difference_in_changes_between_members_as_percent_of_their_mean_size": 8.1}, "PBEsol against r²SCAN": {"on_each_member's_sign": {"agree": 4, "disagree": 0}, "on_each_pair's_order": {"agree": 6, "disagree": 0}, "mean_difference": 0.015, "mean_absolute_difference_as_percent_of_the_mean_size": 0.2, "mean_absolute_difference_in_changes_between_members_as_percent_of_their_mean_size": 10.6}}}, {"quantity": "Cl 2p3/2 binding energy from the Fermi level, in eV", "methods_and_checks": ["Plane-wave PAW DFT in VASP 6.6.1, as the difference of total energies with and without a core hole, corrected on a surface for the hole's periodic images. Each functional takes the same structure, which r²SCAN+rVV10 in our DFT code relaxed, mostly from a learned potential's proposal. Each element's binding energies are tied to one measured line, so the functionals' agreement on their size shows little, and it's their changes between members that test them. The runs have a frozen core, and on our test molecules r²SCAN's 2p shifts of Al, Si, P and S were on average 6 to 7% larger than all-electron PySCF's, by up to 0.6 eV, and some metals' were off by as large a share or more. A small shift whose initial- and final-state parts nearly cancel can be off by a larger one. A member with unlike atoms of an element gives the sort that its note names. Unless the quantity names an element, that atom can be of another element from one member to the next, as the one that binds comes first. Outside metals each face has its own zero, its vacuum level, so a change of binding energy between faces includes that of their potentials, and spectra wouldn't show it as it stands. Members can differ in their site and coverage, and their own records have the known errors."], "members": [{"member": "bare Mo(110)", "note": "2p3/2 of Cl, bonded to 3 Mo of the surface; its sort is unchecked against measurements", "r²SCAN": 199.36, "RPBE": 199.4, "PBEsol": 199.45}, {"member": "bare Ru(0001)", "note": "2p3/2 of Cl, bonded to 3 Ru of the surface; its sort is unchecked against measurements", "r²SCAN": 198.78, "RPBE": 198.86, "PBEsol": 198.92}, {"member": "bare Ta(110)", "note": "2p3/2 of Cl, bonded to 4 Ta of the surface; its sort is unchecked against measurements", "r²SCAN": 199.89, "RPBE": 199.91, "PBEsol": 199.93}, {"member": "bare W(110)", "note": "2p3/2 of Cl, bonded to 3 W of the surface; its sort is unchecked against measurements", "r²SCAN": 199.5, "RPBE": 199.54, "PBEsol": 199.57}], "agreement": {"margin": 0.1, "all methods": {"on_each_member's_sign": {"agree": 4, "disagree": 0}, "on_each_pair's_order": {"agree": 6, "disagree": 0}}, "RPBE against r²SCAN": {"on_each_member's_sign": {"agree": 4, "disagree": 0}, "on_each_pair's_order": {"agree": 6, "disagree": 0}, "mean_difference": 0.045, "mean_absolute_difference_as_percent_of_the_mean_size": 0.0, "mean_absolute_difference_in_changes_between_members_as_percent_of_their_mean_size": 5.2}, "PBEsol against r²SCAN": {"on_each_member's_sign": {"agree": 4, "disagree": 0}, "on_each_pair's_order": {"agree": 6, "disagree": 0}, "mean_difference": 0.085, "mean_absolute_difference_as_percent_of_the_mean_size": 0.0, "mean_absolute_difference_in_changes_between_members_as_percent_of_their_mean_size": 9.2}}}, {"quantity": "shift from the substrate's own line, of a surface atom that the species has changed, in eV", "methods_and_checks": ["Plane-wave PAW DFT in VASP 6.6.1, as the difference of total energies with and without a core hole, corrected on a surface for the hole's periodic images. Each functional takes the same structure, which r²SCAN+rVV10 in our DFT code relaxed, mostly from a learned potential's proposal. Each element's binding energies are tied to one measured line, so the functionals' agreement on their size shows little, and it's their changes between members that test them. The runs have a frozen core, and on our test molecules r²SCAN's 2p shifts of Al, Si, P and S were on average 6 to 7% larger than all-electron PySCF's, by up to 0.6 eV, and some metals' were off by as large a share or more. A small shift whose initial- and final-state parts nearly cancel can be off by a larger one. A member with unlike atoms of an element gives the sort that its note names. Unless the quantity names an element, that atom can be of another element from one member to the next, as the one that binds comes first. Outside metals each face has its own zero, its vacuum level, so a change of binding energy between faces includes that of their potentials, and spectra wouldn't show it as it stands. Members can differ in their site and coverage, and their own records have the known errors."], "members": [{"member": "bare Mo(110)", "note": "3d5/2 of surface Mo bonded to 10 Mo, and to W of the species; its sort is unchecked against measurements", "r²SCAN": -0.42, "RPBE": -0.42, "PBEsol": -0.43}, {"member": "bare Ru(0001)", "note": "3d5/2 of surface Ru bonded to 9 Ru, and to W of the species; its sort is unchecked against measurements", "r²SCAN": -0.01, "RPBE": -0.04, "PBEsol": -0.05}, {"member": "bare Ta(110)", "note": "4f7/2 of surface Ta bonded to 10 Ta, and to Cl of the species; its sort is unchecked against measurements", "r²SCAN": 0.49, "RPBE": 0.46, "PBEsol": 0.46}, {"member": "bare W(110)", "note": "4f7/2 of surface W bonded to 10 W, and to Cl of the species; its sort is unchecked against measurements", "r²SCAN": -0.19, "RPBE": -0.19, "PBEsol": -0.18}], "agreement": {"margin": 0.1, "all methods": {"on_each_member's_sign": {"agree": 3, "disagree": 0, "too_close_to_tell": 1}, "on_each_pair's_order": {"agree": 6, "disagree": 0}}, "RPBE against r²SCAN": {"on_each_member's_sign": {"agree": 3, "disagree": 0, "too_close_to_tell": 1}, "on_each_pair's_order": {"agree": 6, "disagree": 0}, "mean_difference": -0.015, "mean_absolute_difference_as_percent_of_the_mean_size": 5.4, "mean_absolute_difference_in_changes_between_members_as_percent_of_their_mean_size": 4.1}, "PBEsol against r²SCAN": {"on_each_member's_sign": {"agree": 3, "disagree": 0, "too_close_to_tell": 1}, "on_each_pair's_order": {"agree": 6, "disagree": 0}, "mean_difference": -0.0175, "mean_absolute_difference_as_percent_of_the_mean_size": 8.1, "mean_absolute_difference_in_changes_between_members_as_percent_of_their_mean_size": 5.8}}}]}